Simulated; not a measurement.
{"formula": "Te2I", "space_group": "Pnma", "property": "spin–orbit splittings at the band edges", "method": {"name": "r²SCAN with spin–orbit coupling", "program": "dft", "known_error": "In our tests on 11 semiconductors with no atom heavier than tellurium, r²SCAN's split-off energies were typically 5% under the measured ones (in Carrier and Wei, arXiv:cond-mat/0403409), while its gaps are usually too narrow, and its spin splittings have had only one test against measurement (Sakano et al., arXiv:1205.3005)."}, "notes": ["The bands, and so the gap, were made self-consistent with spin–orbit coupling, with no atom moved.", "The crystal has an inversion, which with time reversal keeps every level twofold, so no band's spins are split.", "The remaining notes are on the crystal's structure and ground state.", "With spin–orbit coupling a gap in r²SCAN+rVV10 is usually too narrow, so it needn't be nearer the real one than the gap without."], "caution": "The crystal's structure or ground state is in some doubt; see the notes after the results.", "structure": {"cell": {"a": 15.577, "b": 4.129, "c": 13.833}, "sites": [["Te", "4c", 0.075, 0.25, 0.2311], ["Te", "4c", 0.2222, 0.25, 0.5567], ["Te", "4c", 0.3157, 0.25, 0.1939], ["Te", "4c", 0.4105, 0.25, 0.5859], ["I", "4c", 0.1563, 0.25, 0.864], ["I", "4c", 0.4462, 0.25, 0.8952]], "relaxed_in": "r²SCAN+rVV10", "starting_structure": "a measured one from the Crystallography Open Database"}, "values": {"r²SCAN_gap_without_the_coupling_eV": 0.52, "r²SCAN_gap_with_the_coupling_eV": 0.36, "valence_top_at": "Γ", "conduction_bottom_at": "Γ", "valence_spin_splitting_meV": 0, "valence_spin_splitting_coefficient_α_eV_Å": 0, "conduction_spin_splitting_meV": 0, "conduction_spin_splitting_coefficient_α_eV_Å": 0}, "measured": ["Measured on Te2I (phase not stated): band gap 0.69 eV (single crystal, thermal gap from conductivity, electrical conductivity vs temperature)."], "ground_state": {"method": "r²SCAN+rVV10", "program": "dft", "energy_above_hull_meV_per_atom": 0, "magnetic_order": "none"}, "notes_on_the_results": {"notes": ["Without the coupling, neither edge is a threefold level that lies clear of the other bands, so no split-off energy is given.", "The remaining notes are on the crystal's structure and ground state.", "The ground state's band edges weren't searched for again with spin–orbit coupling, so its gap with that may be too wide.", "At its size, the gap in r²SCAN+rVV10 is typically 20 to 40% too narrow, by our tests, and can be under half the real one."]}, "run_times": {"this_property": ["r²SCAN single point (24 atoms, 12 k-points): 28 s on 4 vCPUs (Intel Xeon).", "r²SCAN single point (24 atoms, 60 k-points): 15 s on 16 vCPUs (Intel Xeon).", "r²SCAN single point with band energies, 3 runs (24 atoms, 28 k-points): from 26 s (bands at 8 k-points) to 79 s (bands at 63 k-points) on 16 vCPUs (Intel Xeon), summing to 2.5 min.", "r²SCAN+SOC single point with band energies (24 atoms, 16 k-points, with a search for the band edges over many further k-points): 59 s on 16 vCPUs (Intel Xeon).", "Together these used 61 vCPU-minutes."]}}